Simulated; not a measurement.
{"formula": "YbFe(OH)2Cl2", "space_group": "Cm", "property": "relaxed structure and formation energy", "method": {"name": "r²SCAN+U+rVV10 (U = 2.5 eV on Fe)", "program": "dft", "known_error": "On oxides and halides with a U in our tests, it missed measured formation enthalpies by 0.03 eV per atom and volumes by 2% on average."}, "notes": ["A learned potential took the relaxation's first steps, and DFT finished it. No distortion of lower symmetry was looked for, except any that an order of spins or orbitals brings, so the crystal may be unstable against one.", "The values with spin–orbit coupling rest on a further run, with no atom moved and the spins started along c. All the others leave it out.", "The hull is built from a list of measured and predicted phases of these elements, in the same method. Most of those were relaxed by a learned potential and then loosely by DFT, which in a few left the potential's cell as it was.", "The energies of the metals with a U, and of O₂, F₂ and Cl₂, each have a shift that is fitted to measured formation enthalpies.", "The formation energy leaves out zero-point energy, which matters with so much hydrogen.", "A label such as O1 counts that element's sites, in the structure's order.", "Our list of phases has no other structure of this formula, so none was compared.", "r²SCAN binds trivalent Yb too weakly, by about 0.6 eV for each Yb atom beyond its usual error, and divalent YbCl₂ by 0.4, in our tests against measurement.", "r²SCAN+U+rVV10 can choose the wrong magnetic order, or give one to a crystal that really has none.", "With a U, an order of the d orbitals can distort a crystal far more than it really does."], "caution": "Some of these results are doubtful; see the notes after them.", "structure": {"cell": {"a": 6.296, "b": 3.603, "c": 10.058, "beta": 90.37}, "sites": [["Yb", "2a", 0, 0, 0], ["Fe", "2a", 0.3328, 0, 0.5132], ["O", "2a", 0.667, 0, 0.9138], ["O", "2a", 0.6762, 0, 0.4436], ["H", "2a", 0.6673, 0, 0.8174], ["H", "2a", 0.6763, 0, 0.3473], ["Cl", "2a", 0.3345, 0, 0.1793], ["Cl", "2a", 0.9947, 0, 0.6698]], "relaxed_in": "r²SCAN+U+rVV10 (U = 2.5 eV on Fe)", "before_relaxation": {"source": "a calculated one from the Open Quantum Materials Database", "space_group": "P3m1", "cell": {"a": 3.592, "c": 10.015}, "sites": [["Yb", "1a", 0, 0, 0], ["Fe", "1b", "1/3", "2/3", 0.4972], ["O", "1c", "2/3", "1/3", 0.0845], ["O", "1c", "2/3", "1/3", 0.5675], ["H", "1c", "2/3", "1/3", 0.1822], ["H", "1c", "2/3", "1/3", 0.6656], ["Cl", "1a", 0, 0, 0.3412], ["Cl", "1b", "1/3", "2/3", 0.8206]]}}, "values": {"formation_energy_eV_per_atom": -1.75, "energy_above_hull_meV_per_atom": 105, "band_gap_eV": 0.0, "states_at_fermi_level_per_eV_per_atom": 0.6, "unenhanced_sommerfeld_coefficient_mJ_per_K2_per_mol_of_atoms": 1.42, "density_g_per_cm3": 4.86, "volume_Å3_per_atom": 14.26, "magnetic_order": "ferromagnetic", "kind_of_order_is_decided_in_this_method": false, "net_moment_μB_per_formula_unit": 4.0, "formation_energy_with_spin_orbit_eV_per_atom": -1.743, "band_gap_with_spin_orbit_eV": 0.0, "states_at_fermi_level_with_spin_orbit_per_eV_per_atom": 0.93, "dimensions_of_bonding": 2, "is_polar": true, "nearest_neighbours_Å": {"O–H": 0.97, "Fe–O": 2.17, "Yb–O": 2.26, "H–Cl": 2.55}, "neighbours": {"Yb": "3 O at 2.26 Å and 3 Cl at 2.76 Å [YbO₃Cl₃ octahedron, angles 82 to 107°; 1 more Cl at 3.32 Å]", "Fe": "3 O (2 at 2.17 and 1 at 2.28 Å) and 3 Cl (2 at 2.60 and 1 at 2.66 Å) [FeO₃Cl₃ octahedron, angles 78 to 112°]", "O1": "1 H at 0.97 Å and 3 Yb at 2.26 Å", "O2": "1 H at 0.97 Å and 3 Fe (2 at 2.17 and 1 at 2.28 Å)", "H1": "1 O at 0.97 Å, facing 1 Cl at 2.55 Å (O–H···Cl 126°)", "H2": "1 O at 0.97 Å, facing 2 Cl at 2.67 Å (O–H···Cl 130°)", "Cl1": "3 H (2 at 2.67 and 1 at 2.73 Å) (bonded to other atoms) and 3 Yb at 2.76 Å", "Cl2": "3 H (1 at 2.55 and 2 at 2.57 Å) (bonded to other atoms) and 3 Fe (2 at 2.60 and 1 at 2.66 Å)"}, "shortest_distances_of_other_pairs_Å": {"Yb–Yb": 3.6, "Fe–Fe": 3.6}, "lowest_mixture_of_other_formulas": [{"formula": "Yb(OH)2Cl", "space_group": "Pnma", "share_of_atoms": 0.513, "formation_energy_eV_per_atom": -2.159, "structure_is_from": "the Materials Project"}, {"formula": "Fe(OH)Cl", "space_group": "P2_1/c", "share_of_atoms": 0.316, "formation_energy_eV_per_atom": -1.311, "structure_is_by_analogy": true}, {"formula": "Yb6Cl13", "space_group": "C2/c", "share_of_atoms": 0.125, "formation_energy_eV_per_atom": -2.664, "structure_is_from": "the Materials Project"}, {"formula": "Fe", "share_of_atoms": 0.046}], "energy_above_that_mixture_meV_per_atom": 105}, "notes_on_the_results": {"notes": ["The states at the Fermi level are averaged over about 0.1 eV. Its bands overlap so little that this average may be what gives it most of them, so they and the Sommerfeld coefficient are only rough.", "The crystal's relaxation began in space group P3m1 with 8 atoms in the primitive cell, and didn't keep that symmetry.", "Through its 3 O and 3 Cl, Yb shares edges with 6 Yb. Through its 3 O and 3 Cl, Fe shares edges with 6 Fe.", "The strongest bonds, judged by their lengths, form layers, and the shortest contact between those is H–Cl at 2.55 Å. Between atoms other than H it is O–Cl at 3.22 Å.", "The crystal's relaxation began from a learned potential's guess, far from the starting structure, from which it couldn't be completed.", "The formation energy is relative to fcc Yb, Fe's fitted energy, O₂'s fitted energy, H₂ molecules and Cl₂'s fitted energy.", "The lowest calculated mixture of competing phases rests on the fitted energy of Fe, with which that metal's compounds are usually off by 0.1 eV for each of its atoms, and seldom by over 0.3. Alloys and other metal-rich compounds of Fe are left out in r²SCAN+U+rVV10, and one of them might lower the mixture.", "The magnetic order is undecided, since the lowest states are too close to rank with confidence.", "Occupations of the d shells' natural orbitals, out of 1 for each spin, with U = 2.5 eV on Fe: Fe, majority 1.00 × 5 and minority 0.99, 0.13, 0.09, 0.04, 0.02.", "The electrons with a U may settle in several states, and this is the lowest that a search found in this cell. The orbitals with a U have less symmetry than the starting structure, and the atoms were free to follow.", "Any gap is under 0.05 eV, as the valence and conduction bands touch or nearly do. r²SCAN puts ytterbium's filled 4f states too high, which often closes a gap, and then makes its magnetic order unreliable. In that functional the crystal's electrons nearly fill whole bands, so the real one may well be a semiconductor.", "Spin–orbit coupling's change in the states at the Fermi level is so large that it may come from a sharp peak in the density of states, and is then unreliable."]}, "run_times": {"relaxation_and_ground_state": ["The learned potential PET-OMat, first guess at the structure, which DFT may not use (8 atoms): 9 s on 4 vCPUs (Intel Xeon).", "r²SCAN+U+rVV10 single point, 11 runs (8 atoms): from 47 s (50 k-points, spin-polarised, light settings) to 8.6 min (144 k-points, spin-polarised) on 4 vCPUs (Intel Xeon), summing to 43 min.", "r²SCAN+U+rVV10 single point, 11 runs (spin-polarised, light settings): from 32 s (8 atoms, 243 k-points) to 5.3 min (32 atoms, 72 k-points) on 16 vCPUs, summing to 24 min.", "r²SCAN+U+rVV10 search for the lowest filling of the orbitals, 3 runs (8 atoms, spin-polarised, light settings): from 61 s to 7.3 min (both of those: 30 k-points) on 4 vCPUs (Intel Xeon), summing to 12 min.", "r²SCAN+U+rVV10 relaxation, 6 runs (spin-polarised): from 2.9 min (8 atoms, 320 k-points, 7 steps) to 56 min (32 atoms, 240 k-points, 9 steps) on 16 vCPUs, summing to 1.9 h.", "r²SCAN+U+rVV10 relaxation (16 atoms, 480 k-points, spin-polarised, 3 steps): 6.3 min on 32 vCPUs (AMD EPYC).", "r²SCAN+U+rVV10 relaxation, with its SCF unconverged, 2 runs (spin-polarised): 66 s (8 atoms, 144 k-points) and 8.6 min (16 atoms, 480 k-points) on 16 vCPUs (Intel Xeon).", "r²SCAN+U+rVV10 relaxation, unconverged (8 atoms, 144 k-points, spin-polarised, 24 steps): 8.9 min on 16 vCPUs (Intel Xeon).", "r²SCAN+U+rVV10 single point with band energies, 2 runs (8 atoms, 960 k-points, spin-polarised): 7.2 min (bands at 527 k-points) and 8.2 min (bands at 35 k-points) on 16 vCPUs (Intel Xeon).", "r²SCAN+U+rVV10 single point with density of states (8 atoms, 192 k-points, 1,536-point k-mesh for the density of states, spin-polarised): 59 s on 16 vCPUs (Intel Xeon).", "r²SCAN+U+rVV10+SOC single point with density of states (8 atoms, 192 k-points, 1,536-point k-mesh for the density of states): 7.2 min on 16 vCPUs (Intel Xeon).", "Together these used 55 vCPU-hours."]}}